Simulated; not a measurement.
{"formula": "MoO(PO4)", "space_group": "Fdd2", "property": "magnetic ground state among collinear orders", "method": {"name": "r²SCAN+U (U = 2.7 eV on Mo)", "program": "dft", "known_error": "On oxides and halides with a U in our tests, it told rightly whether a magnet has a net moment or is an antiferromagnet in 158 of 184, missed measured ordered moments by 0.3 μB on average, and gave an order to 10 of 11 that really have none. Its competing phases and elements may have used any of our builds. Put on one zero, their energies agreed within 0.13 meV per atom in nine of ten, but about one magnetic run in fifty ended in another state."}, "notes": ["The moments are spins alone, and a site's is that within a sphere whose radius is about 0.4 of its atom's shortest bond. That holds only a third to three quarters of a 4d or 5d ion's spin.", "A label such as O1 counts that element's sites, in the structure's order.", "The gap in r²SCAN+U may be too narrow, but a U on Mo or W can also open a gap in a crystal that is really a metal.", "A U can give moments to a compound with one d electron that really has none, as it does the metal SrVO₃, and VO₂, whose ions really pair."], "caution": "Some of these results are doubtful; see the notes after them.", "values": {"magnetic_order": "antiferromagnetic", "kind_of_order_is_decided_in_this_method": true, "net_moment_μB_per_formula_unit": 0.0, "site_moments_μB": {"Mo": [0.44, -0.44], "O1": [0.07, -0.07]}, "list_of_orders": [{"order": "the ground state's order (spins opposed in all of the Mo–Mo pairs at 3.55 Å, all at 4.46 Å and none at 4.64 Å)", "energy_meV_per_magnetic_atom": -2.6}, {"order": "spins opposed in none of the Mo–Mo pairs at 3.55 Å, all at 4.46 Å and all at 4.64 Å", "energy_meV_per_magnetic_atom": -2.6}, {"order": "spins opposed in half of the Mo–Mo pairs at 3.55 Å, all at 4.46 Å and half at 4.64 Å", "energy_meV_per_magnetic_atom": -2.5}, {"order": "spins opposed in 1/4 of the Mo–Mo pairs at 3.55 Å, 3/4 at 4.46 Å and half at 4.64 Å", "energy_meV_per_magnetic_atom": -2.4}, {"order": "parallel spins", "energy_meV_per_magnetic_atom": 0}]}, "structure": {"cell": {"a": 12.292, "b": 16.302, "c": 7.064}, "sites": [["Mo", "16b", 0.108, 0.1167, 0], ["P", "16b", 0.0006, 0.285, 0.8902], ["O", "16b", 0.0034, 0.4211, 0.3841], ["O", "16b", 0.0183, 0.1589, 0.2199], ["O", "16b", 0.0225, 0.3378, 0.0655], ["O", "16b", 0.0991, 0.2267, 0.8687], ["O", "16b", 0.1023, 0.2698, 0.4103]], "relaxed_in": "r²SCAN+U (U = 2.7 eV on Mo)", "starting_structure": "a calculated one from the Alexandria database"}, "ground_state": {"method": "r²SCAN+U", "program": "dft", "energy_above_hull_meV_per_atom": 80}, "notes_on_the_results": {"notes": ["By their coarse meshes of k-points, the list's energies can be several meV off.", "The crystal lies 80 meV per atom above another structure of this formula, one from the Materials Project in space group P4/n.", "Spins are opposed in all of the Mo–Mo pairs at 3.55 Å and in all at 4.46 Å. The spins form alternating (110) layers, 2.5 Å apart.", "This is the lowest state found from 13 collinear starts. The list's distances and energies, per Mo, are from rougher runs with fewer k-points, on the structure relaxed from parallel spins. With the full k-points, and relaxed only where that promised a gain, this state lies 2.6 meV per Mo below parallel spins. Relaxing this order promised next to no gain, so its structure is the one to which the parallel start relaxed. In rougher runs, whose k-points may differ, another magnetic order lies only 1.8 meV per Mo above the one that is given, and has a gap in r²SCAN+U that is about 0.4 eV narrower. The list leaves out further states, from −1.1 up.", "The electrons with a U may settle in several states, and this is the lowest that a search found in this cell."]}}